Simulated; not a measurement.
{"formula": "Li2NbO3", "space_group": "C2/m", "property": "effective masses", "method": {"name": "r²SCAN without spin–orbit coupling or phonons, as the bare bands' conductivity masses, averaged over each edge's carriers at 300 K", "program": "The DFT code and BoltzTraP2 26.3.1"}, "notes": ["A carrier's mass is the harmonic mean over directions.", "The distance to the next band is the least at one k-point, among the states within 0.1 eV of the edge.", "Coordinates of k are in the reciprocal axes of the conventional cell."], "caution": "Some of these results are doubtful; see the notes after them.", "values": {"electron_mass_mₑ": 2.2, "electron_masses_by_direction_mₑ": {"at 2° from [10−1]": 1.5, "at 2° from [101]": 2.3, "along b": 3.7}, "electron_density_of_states_mass_mₑ": 3.4, "effective_density_of_conduction_states_at_300_K_per_cm3": 1.6e+20, "conduction_bottom_at": "zone-boundary point k = (0.5, 0.5, −0.5)", "distance_to_the_next_conduction_band_eV": 0.62, "hole_mass_mₑ": 2.3, "hole_masses_by_direction_mₑ": {"along b": 1.7, "at 11° from the normal to the bc plane": 1.7, "at 11° from c": 10}, "hole_density_of_states_mass_mₑ": 2.9, "effective_density_of_valence_states_at_300_K_per_cm3": 1.2e+20, "valence_top_at": "zone-boundary point k = (0, 0, 0.5)", "distance_to_the_next_valence_band_eV": "over 3"}, "structure": {"cell": {"a": 5.215, "b": 8.829, "c": 5.223, "beta": 107.83}, "sites": [["Li", "2a", 0, 0, 0], ["Li", "2d", 0, 0.5, 0.5], ["Li", "4g", 0, 0.3435, 0], ["Nb", "4h", 0, 0.1494, 0.5], ["O", "4i", 0.2538, 0, 0.7631], ["O", "8j", 0.237, 0.1733, 0.2733]], "relaxed_in": "r²SCAN", "starting_structure": "a calculated one from the Open Quantum Materials Database"}, "ground_state": {"method": "r²SCAN", "program": "dft", "energy_above_hull_meV_per_atom": 76, "magnetic_order": "none"}, "notes_on_the_results": {"notes": ["Holes, whose edge lies at the zone-boundary point k = (0, 0, 0.5): 1.66 mₑ along b, 1.67 at 11° from the normal to the bc plane and 10.3 at 11° from c, with a harmonic mean of 2.31. Their density-of-states mass, with all bands and valleys, is 2.85 mₑ. At the edge's own wavevector, the next band lies 3.32 eV lower. Among the states within 0.1 eV of the edge, that vertical distance falls to about 3.15 eV.", "The gap of these bands, 0.77 eV, is well under HSE06's with spin–orbit coupling, 1.64, so their edges may be other states than the real ones, or have other shapes.", "The remaining notes are on the crystal's structure and ground state.", "At its size, the gap in r²SCAN is typically 20 to 40% too narrow, by our tests, and can be under half the real one."], "on_the_method": {"known_error": "These bands' gap is far from HSE06's, which our tests don't cover, and a light band's mass can then be off by a factor of two or more."}}, "run_times": {"this_property": ["r²SCAN single point with band energies, 4 runs (12 atoms, 216 k-points): from 8 s (bands at 150 k-points) to 11 s (bands at 320 k-points) on 16 vCPUs (AMD EPYC), summing to 40 s.", "BoltzTraP2, band interpolation and Boltzmann transport (12 atoms, 2 bands, 412 irreducible k-points): 5 s on 4 vCPUs (Intel Xeon).", "Together these used 11 vCPU-minutes."]}}